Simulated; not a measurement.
{"property": "formation energy and charge levels of a defect in a 2D semiconductor or insulator", "host": "monolayer PtSe₂ (1T)", "formula": "PtSe2", "defect": "vanadium (V) on a site of Pt", "symbol": "V_Pt", "series": ["Atoms on a site of Pt, in monolayer PtSe₂, with what is put in changing", "Monolayers with V on the site of a cation, with the host changing"], "method": "Plane-wave PAW DFT in our DFT code, on a free-standing monolayer that repeats only in its plane, with no symmetry and no vibrations. r²SCAN+rVV10 made 78 rough relaxations in a cell of 36 sites at one k-point, from different sites, remade bonds, random moves and net spins, and from the lowest neutral shapes among 120 relaxations in the learned potential PET-MAD and in another. r²SCAN+rVV10 relaxed the lowest few at each charge in the main cell of 75 sites at Γ, and HSE06, which has no dispersion here, relaxed the lowest few of those, and each charge's shape at the next. r²SCAN+rVV10 also tried HSE06's lowest. rev-vdW-DF2 relaxed only r²SCAN+rVV10's lowest, or failing that HSE06's. Each of these three functionals has its own lattice, which is held. Forces were brought under 0.025 eV/Å. The charges from −2 to +2 were tried. The screened hybrid is a single point on HSE06's structure. It is r²SCAN with a share of exact exchange that follows the sheet's calculated screening, from 6% at short range to 100% at long range. Spin–orbit coupling is only in the values that name it, which are single points with any moment along the normal. Each listed charge's lowest state in the main cell was tested by our DFT code's search for lower electronic states. A charged cell is corrected to a lone defect by our own form of the dielectric-slab correction (after Komsa and others, Phys. Rev. X 4, 031044), with r²SCAN+rVV10's static polarisabilities and the far atoms' potentials. The large cell has 192 sites.", "lab_check_and_known_error": "This kind missed its lab check for levels, sites and ionisation energies, and passed it for the type of doping. The levels were measured by tunnelling in Mo and W dichalcogenides on substrates, while these sheets are free, and are themselves uncertain by 0.1 to 0.35 eV. With spin–orbit shifts added, HSE06's one-electron levels missed 21 measured depths by 0.30 eV on average (14% of the gap, against a mark of 10%), mostly by being shallower, and ordered 87% of clearly different pairs rightly. Its charge transition levels missed 12 by 0.29 eV (15%), the screened hybrid's by 0.27 (14%), and both ordered only 55% rightly. HSE06 had the measured type of doping in 24 of 26 cases, and the site, shape or spin in 10 of 14, some of them measured on thicker crystals, and two hosts' ionisation energies missed by 3% on average. Before doubtful measurements were set aside those were 25 of 29, 10 of 15 and, for three hosts, 6%. No formation energy was checked against a measurement. In r²SCAN+rVV10, and mostly in Mo and W dichalcogenides, a cell about twice as large moved formation energies and levels by 0.02 eV on average (under 1% of the mean energy or gap), though a shallow carrier's can move by 0.2. In that functional VASP repeated 49 formation energies to 0.02 eV on average (0.7% of their mean size), and 99 levels to under 0.01 eV (0.3% of the gap). In 59 cases from across this kind, a search with three times the starts found an HSE06 state that was over 0.1 eV lower (4% of a typical gap) at 10 of 195 charges, by up to 0.85 eV, though at none in a Mo or W dichalcogenide.", "definitions": "A defect counts as named while its guests stay near their sites and no other atom leaves its own by most of a bond. Other defects of the same atoms, such as swaps, weren't searched in full. Charge transition levels are thermodynamic, between the lowest shapes and spins found at each charge, and include the weakly screened energy of charging a sheet in vacuum. Of the band gaps, only the screened hybrid's and G₀W₀'s have that energy too, so a level just beyond another method's edge (a negative depth) can be inside a free sheet's gap. The screened hybrid's depths can be a few tenths of an eV too large, as its gap is mostly wider than G₀W₀'s and lacks spin–orbit coupling. A substrate or a dielectric would narrow the gap, and make donors and acceptors shallower. A carrier spreads over the cell if its mean weight on the outer half of the atoms is over 60% of that on all. A charge that is only such a carrier isn't counted, and a method that doesn't hold a charge has no value for its levels. A defect that is positive at mid-gap acts as a donor, and one that is negative as an acceptor, while a neutral one may still be a deep trap. There two charges are given where a level lies within 0.1 eV, and a neutral defect's spread carrier counts as given up. The screening length is 2π times the in-plane polarisability. One-electron levels are Kohn–Sham eigenvalues above that method's valence band, aligned by the far atoms with no charge correction. They're among the ten bands on either side of the last filled one, less those that spread over the cell. Without spin or spin–orbit coupling each holds two electrons. HSE06's solid reservoirs have r²SCAN+rVV10's cells, which are scaled to its own minimum unless they hold layers, chains or molecules. In a limit that is rich in one of the host's elements, the monolayer sets the other's, and no further compound is considered. A method in which the monolayer is unstable against its elements has no such limits. Heights count from the bent sheet, and nearest atoms are in Å from the defect's middle, with z along the normal. Moments are Hirshfeld's. A small v is a vacancy.", "notes": ["HSE06 suits metals poorly, so its formation energies that rest on metallic Pt are less sure, though the levels don't rest on that. In HSE06, r²SCAN+rVV10 and rev-vdW-DF2 that metal has a cohesion of about 4.9, 6.1 and 5.9 eV an atom.", "HSE06 suits metals poorly, so its formation energies that rest on metallic vanadium are less sure, though the levels don't rest on that. In HSE06, r²SCAN+rVV10 and rev-vdW-DF2 that metal has a cohesion of about 3.5, 4.9 and 5.6 eV an atom.", "V_Pt(+1) has another spin within 0.05 eV in HSE06, so its spin is undecided.", "V_Pt(+1) has opposed moments in HSE06, which favours them, so it may be a broken-symmetry stand-in for the true spin state. Its largest moment is 1.4 μB there, and 0.0 in r²SCAN+rVV10.", "In r²SCAN+rVV10 the level to the charge +2 lies well inside the valence band, and isn't listed.", "At the charge -2, HSE06 didn't hold a further electron at the defect."], "host_values": {"lattice_constants_Å": {"HSE06": [3.692], "r²SCAN+rVV10": [3.684], "rev-vdW-DF2": [3.719]}, "bonds_in_HSE06_Å": {"Pt–Se": [2.5]}, "band_gap_eV": {"HSE06": 1.98, "screened hybrid": 2.47, "r²SCAN+rVV10": 1.57, "rev-vdW-DF2": 1.3, "r²SCAN+rVV10 with spin–orbit coupling": 1.4, "G₀W₀ from r²SCAN, on HSE06's structure": 2.35}, "valence_band_from_the_vacuum_eV": {"HSE06": -6.13, "screened hybrid": -6.44, "r²SCAN+rVV10": -5.95, "rev-vdW-DF2": -5.86, "r²SCAN+rVV10 with spin–orbit coupling": -5.75}, "static_screening_length_in_r²SCAN+rVV10_Å": 45.9, "formation_energy_eV_per_formula_unit": {"HSE06": -1.55, "r²SCAN+rVV10": -1.06, "rev-vdW-DF2": -0.88}}, "formation_energy_when_neutral_eV": {"from non-magnetic bcc V and fcc Pt": {"HSE06": -0.73, "r²SCAN+rVV10": -0.69, "rev-vdW-DF2": -0.32, "r²SCAN+rVV10 in the large cell": -0.67}, "on the two limits": "They are lower bounds, since a guest's own compounds with the host's elements may form first, which can raise them by several eV.", "Pt-rich, with V from non-magnetic bcc V": {"HSE06": -0.73, "r²SCAN+rVV10": -0.69, "rev-vdW-DF2": -0.32}, "Se-rich, with V from non-magnetic bcc V": {"HSE06": -2.28, "r²SCAN+rVV10": -1.76, "rev-vdW-DF2": -1.2}}, "charge_with_the_Fermi_level_at_mid_gap": {"HSE06": "0 or -1", "screened hybrid": "0", "r²SCAN+rVV10": "0", "rev-vdW-DF2": "0"}, "charges_stable_within_the_gap": {"HSE06": [0, -1], "screened hybrid": [1, 0, -1]}, "charge_transition_levels": [{"transition": "(+1/0)", "from_the_vacuum_eV": {"HSE06": -6.16, "screened hybrid": -6.16, "r²SCAN+rVV10": -6.01, "rev-vdW-DF2": -5.74, "r²SCAN+rVV10 with spin–orbit coupling": -6.01, "r²SCAN+rVV10 in the large cell": -6.02}, "above_the_valence_band_eV": {"HSE06": -0.02, "screened hybrid": 0.28, "r²SCAN+rVV10": -0.06, "rev-vdW-DF2": 0.13, "r²SCAN+rVV10 with spin–orbit coupling": -0.26, "r²SCAN+rVV10 in the large cell": -0.07}, "below_the_conduction_band_eV": {"HSE06": 2.0, "screened hybrid": 2.19, "r²SCAN+rVV10": 1.64, "rev-vdW-DF2": 1.18, "r²SCAN+rVV10 with spin–orbit coupling": 1.65, "r²SCAN+rVV10 in the large cell": 1.64}}, {"transition": "(0/-1)", "from_the_vacuum_eV": {"HSE06": -5.22, "screened hybrid": -4.99, "r²SCAN+rVV10": -4.81, "rev-vdW-DF2": -4.59, "r²SCAN+rVV10 with spin–orbit coupling": -4.81, "r²SCAN+rVV10 in the large cell": -4.82}, "above_the_valence_band_eV": {"HSE06": 0.91, "screened hybrid": 1.45, "r²SCAN+rVV10": 1.14, "rev-vdW-DF2": 1.27, "r²SCAN+rVV10 with spin–orbit coupling": 0.94, "r²SCAN+rVV10 in the large cell": 1.13}, "below_the_conduction_band_eV": {"HSE06": 1.07, "screened hybrid": 1.02, "r²SCAN+rVV10": 0.43, "rev-vdW-DF2": 0.03, "r²SCAN+rVV10 with spin–orbit coupling": 0.45, "r²SCAN+rVV10 in the large cell": 0.44}}], "agreement_of_the_methods": "HSE06, r²SCAN+rVV10 and rev-vdW-DF2 agree on the sign of the formation energy from the elements, and span 0.41 eV, or 56% of the largest. HSE06, screened hybrid, r²SCAN+rVV10 and rev-vdW-DF2 agree on its charge at mid-gap, though a level lies close to there. From the vacuum, the 4 functionals' (+1/0) levels span 0.42 eV, or 21% of HSE06's gap. From the vacuum, the 4 functionals' (0/-1) levels span 0.63 eV, or 32% of HSE06's gap.", "states": [{"charge": 1, "method": "HSE06", "net_spin_μB": 0, "structure": "One V lies 0.09 Å along the normal and 0.52 Å sideways from a site of Pt, with 6 Se at 2.35, 2.47 (×2), 2.60 (×2) and 2.78 Å and 2 Pt at 3.21 Å.", "largest_moments_μB": ["V 1.37", "Se -0.41", "Se -0.20", "Se -0.20", "Se -0.12", "Se -0.08", "Se -0.08"], "Bader_charges_e": ["V +1.44"], "one_electron_levels_in_the_gap_eV": {"HSE06": ["0.59: up, empty, 83% on Se, 9% on Pt, 7% on V", "1.59: up, empty, 46% on V, 38% on Se, 16% on Pt", "1.67: up, empty, 42% on Se, 42% on V, 16% on Pt", "1.88: up, empty, 57% on Se, 31% on Pt, 13% on V", "1.85: down, empty, 58% on Se, 35% on Pt, 7% on V", "1.90: down, empty, 60% on Se, 37% on Pt"], "r²SCAN+rVV10 with spin–orbit coupling": ["0.57 (×2): empty", "0.76 (×2): empty", "1.02 (×2): empty", "1.22 (×2): empty", "1.30 (×2): empty", "1.38 (×2): empty"]}, "charge_correction_eV": 0.73, "nearest_atoms": ["V 0.00 0.00 0.12", "Se 2.15 1.24 -1.12", "Se -1.55 -0.89 1.64", "Se 0.40 2.30 1.25", "Se 2.19 -0.81 1.25", "Se 0.42 -1.91 -1.40", "Se -1.45 1.32 -1.40", "Pt -1.38 -2.90 0.05", "Pt -3.20 0.25 0.05", "Pt 4.11 0.25 0.02", "Pt 2.28 3.44 0.01", "Pt -1.40 3.44 -0.04", "Pt 2.28 -2.93 -0.04"], "next_states_found": [{"higher_by_eV": {"HSE06": 0.03}, "net_spin_μB": 2, "structure": "One V lies 0.10 Å along the normal and 0.52 Å sideways from a site of Pt, with 6 Se at 2.35, 2.48 (×2), 2.60 (×2) and 2.74 Å and 2 Pt at 3.21 Å."}, {"higher_by_eV": {"HSE06": 0.28}, "net_spin_μB": 0, "structure": "One V lies 0.46 Å sideways from a site of Pt, with 6 Se at 2.37 (×2), 2.49 (×2) and 2.68 (×2) Å and 3 Pt at 3.16 and 3.42 (×2) Å."}]}, {"charge": 0, "method": "HSE06", "net_spin_μB": 1, "structure": "One V lies 0.06 Å along the normal and 0.37 Å sideways from a site of Pt, with 6 Se at 2.39, 2.49 (×2), 2.60 (×2) and 2.69 Å and 2 Pt at 3.32 Å.", "largest_moments_μB": ["V 1.32", "Se -0.08", "Se -0.08"], "Bader_charges_e": ["V +1.49"], "one_electron_levels_in_the_gap_eV": {"HSE06": ["0.09: up, filled, 88% on Se, 8% on Pt", "1.66 (×2): up, empty, 50% on V, 34% on Se, 16% on Pt", "0.05: down, filled, 89% on Se, 10% on Pt"], "r²SCAN+rVV10 with spin–orbit coupling": ["0.02: filled", "0.07: filled", "0.92: empty", "1.00: empty", "1.31: empty", "1.35: empty"]}, "nearest_atoms": ["V 0.00 0.00 -0.08", "Se 2.04 -1.18 1.22", "Se -1.61 0.93 -1.59", "Se 0.27 -2.28 -1.31", "Se 2.11 0.90 -1.31", "Se 0.34 1.98 1.40", "Se -1.55 -1.28 1.40", "Pt -3.31 -0.19 -0.04", "Pt -1.49 2.96 -0.04", "Pt 2.12 -3.34 -0.01", "Pt 3.95 -0.17 -0.01", "Pt 2.16 3.01 0.03", "Pt -1.53 -3.37 0.03"], "next_states_found": [{"higher_by_eV": {"HSE06": 0.29}, "net_spin_μB": 3, "structure": "One V lies on a site of Pt, with 6 Se at 2.58 (×4) and 2.60 (×2) Å."}]}, {"charge": -1, "method": "HSE06", "net_spin_μB": 2, "structure": "One V lies on a site of Pt, with 6 Se at 2.58 Å.", "largest_moments_μB": ["V 1.92"], "Bader_charges_e": ["V +1.47"], "one_electron_levels_in_the_gap_eV": {"HSE06": ["0.20 (×2): up, filled, 85% on Se, 12% on Pt", "0.19 (×2): down, filled, 85% on Se, 12% on Pt"], "r²SCAN+rVV10 with spin–orbit coupling": ["0.06 (×2): filled", "0.24 (×2): filled", "0.41 (×2): filled", "1.24: empty"]}, "charge_correction_eV": 0.77, "nearest_atoms": ["V 0.00 0.00 0.00", "Se 0.00 -2.19 -1.35", "Se -1.90 1.10 -1.35", "Se 0.00 2.19 1.36", "Se 1.90 1.09 -1.36", "Se 1.90 -1.10 1.36", "Se -1.90 -1.10 1.36", "Pt 3.69 0.00 0.00", "Pt 1.84 3.19 0.00", "Pt 1.84 -3.19 0.00", "Pt -3.69 0.00 0.00", "Pt -1.85 3.19 0.01", "Pt -1.85 -3.19 0.00"]}], "lowest_neutral_shapes_of_the_search": [{"method": "r²SCAN+rVV10, roughly, in the small cell", "above_the_lowest_eV": 0.0, "net_spin_μB": 1, "structure": "One V lies 0.07 Å along the normal and 0.42 Å sideways from a site of Pt, with 6 Se at 2.39, 2.49 (×2), 2.60 (×2) and 2.75 Å and 2 Pt at 3.28 Å."}, {"method": "r²SCAN+rVV10, roughly, in the small cell", "above_the_lowest_eV": 0.54, "net_spin_μB": 3, "structure": "One V lies on a site of Pt, with 6 Se at 2.55 (×2), 2.58 (×3) and 2.60 Å."}], "run_times": ["r²SCAN+rVV10 single point in our DFT code (36 atoms): 16 s on 4 vCPUs (AMD EPYC).", "r²SCAN+rVV10 rough relaxations of the search, up to eight in turn, in our DFT code, 19 runs (36 atoms): 81 to 2,335 s each on 4 vCPUs (AMD EPYC, Intel Xeon).", "relaxations with a learned potential, and not DFT (36 atoms): 10 s on one shared H100.", "relaxations with the learned potential PET-MAD, and not DFT (36 atoms): 58 s on 16 vCPUs (Intel Xeon).", "r²SCAN+rVV10 single point in our DFT code, 5 runs (75 atoms): 33 to 501 s each on 16 vCPUs (AMD EPYC, Intel Xeon, Intel Xeon 6975P-C).", "r²SCAN+rVV10 relaxation in our DFT code, 11 runs (75 atoms): 105 to 602 s each on 16 vCPUs (AMD EPYC, Intel Xeon).", "HSE06 single point in our DFT code (75 atoms): 15 s on one H200.", "HSE06 relaxation in our DFT code, 2 runs (75 atoms): 11 to 12 s each on one H100.", "HSE06 relaxation in our DFT code, 13 runs (75 atoms): 14 to 39 s each on one H200.", "HSE06 search for a lower electronic state in our DFT code (75 atoms): 5,550 s on 16 vCPUs (Intel Xeon).", "r²SCAN+rVV10 search for a lower electronic state in our DFT code, 3 runs (75 atoms): 226 to 1,598 s each on 16 vCPUs (AMD EPYC, Intel Xeon).", "screened hybrid single point in our DFT code (75 atoms): 23 s on one H200.", "screened hybrid single point with a search for a lower electronic state in our DFT code, in which at least one calculation stopped for want of memory, 3 runs (75 atoms): 2,333 to 7,420 s each on 16 vCPUs (AMD EPYC, Intel Xeon).", "screened hybrid single point with a search for a lower electronic state in our DFT code, 3 runs (75 atoms): 2,324 to 11,188 s each on 60 vCPUs (Intel Xeon).", "rev-vdW-DF2 single point in our DFT code (75 atoms): 21 s on 16 vCPUs (AMD EPYC).", "rev-vdW-DF2 relaxation with a search for a lower electronic state in our DFT code, 3 runs (75 atoms): 103 to 431 s each on 16 vCPUs (AMD EPYC, Intel Xeon, Intel Xeon 6975P-C).", "r²SCAN+rVV10 spin–orbit single point in our DFT code (75 atoms): 12 s on one H100.", "r²SCAN+rVV10 spin–orbit single point with a search for a lower electronic state in our DFT code, 3 runs (75 atoms): 584 to 2,909 s each on 32 vCPUs (AMD EPYC 9755, Intel Xeon).", "r²SCAN+rVV10 single point in our DFT code (192 atoms): 16 s on one H200.", "r²SCAN+rVV10 relaxation in our DFT code, 3 runs (192 atoms): 392 to 665 s each on 32 vCPUs (AMD EPYC, AMD EPYC 9755, Intel Xeon).", "HSE06 search for a lower electronic state in our DFT code, 2 runs (75 atoms): 34 to 59 s each on one H200."]}